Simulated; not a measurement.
{"formula": "GdPd3", "space_group": "Pm-3m", "property": "magnetic ground state among collinear orders", "method": {"name": "r²SCAN", "program": "dft", "known_error": "On compounds whose moments are Gd's in our tests, it told rightly whether a magnet has a net moment or is an antiferromagnet in 74 of 88, and gave a net moment to 14 of the 68 antiferromagnets. Its competing phases and elements may have used one too. Put on one zero, their energies agreed within 0.13 meV per atom in nine of ten, but about one magnetic run in fifty ended in another state."}, "notes": ["The moments are spins alone, and a site's is that within a sphere whose radius is about 0.4 of its atom's shortest bond.", "r²SCAN can choose the wrong magnetic order in a metal."], "caution": "Some of these results are doubtful; see the notes after them.", "values": {"magnetic_order": "antiferromagnetic", "kind_of_order_is_decided_in_this_method": false, "net_moment_μB_per_formula_unit": 0.0, "site_moments_μB": {"Gd": [7.02, -7.02]}, "list_of_orders": [{"order": "the ground state's order (spins opposed in all of the Gd–Gd pairs at 4.11 Å)", "energy_meV_per_magnetic_atom": -0.7}, {"order": "parallel spins", "energy_meV_per_magnetic_atom": 0}, {"order": "spins opposed in 2/3 of the Gd–Gd pairs at 4.11 Å", "energy_meV_per_magnetic_atom": 0.2}, {"order": "spins opposed in 1/3 of the Gd–Gd pairs at 4.11 Å", "energy_meV_per_magnetic_atom": 2.9}]}, "measured": ["The measured magnetic order is antiferromagnetic, down to 1.8 K, by magnetic susceptibility, on a polycrystal (Pandey et al., arXiv:1611.01672, 2016).", "A real order can be non-collinear, or repeat over a longer distance than any of the few arrangements that are calculated.", "Measured: saturation moment per atom 1.75 μB (cubic AuCu3 type, 1.8 K, isothermal magnetisation)."], "structure": {"cell": {"a": 4.115}, "sites": [["Gd", "1a", 0, 0, 0], ["Pd", "3c", 0, 0.5, 0.5]], "relaxed_in": "r²SCAN", "starting_structure": "a measured one from the Crystallography Open Database"}, "ground_state": {"method": "r²SCAN", "program": "dft", "energy_above_hull_meV_per_atom": 0}, "notes_on_the_results": {"notes": ["By their coarse meshes of k-points, the list's energies can be several meV off.", "The magnetic order is undecided, since the lowest states are too close to rank with confidence. One of them has a net moment of 7.1 μB per formula unit, and the values are for another. Spins are opposed in all of the Gd–Gd pairs at 4.11 Å and in none at 5.82 Å. The spins form alternating (111) layers, 2.4 Å apart.", "This is the lowest state found from four collinear starts. The list's distances and energies, per Gd, are from rougher runs with fewer k-points, on the structure relaxed from parallel spins. With the full k-points, and relaxed only where that promised a gain, this state lies 1.2 meV per Gd below parallel spins. Relaxing this order promised next to no gain, so its structure is the one to which the parallel start relaxed."]}}